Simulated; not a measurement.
{"formula": "ZrNiPt", "space_group": "Cmcm", "property": "orbital make-up of the electronic states", "method": {"name": "r²SCAN, with Löwdin's projections of the states", "program": "our DFT code", "known_error": "In our tests on 61 crystals, our DFT code and VASP agreed within 0.05 eV on a centre and 1 point on a share nine times in ten, but another choice of orbitals often changes a share by 10 to 60% of itself, and typically moves a centre by 0.1 eV, or by 0.3 for an early metal's d and 0.7 for a metal's p."}, "notes": ["Our DFT code projects the states on free atoms' orbitals, made orthogonal by Löwdin's method, and our own script averages over energy, so counts and shares are approximate.", "A shell's centre is the mean energy of the middle 80% of its filled states, over all its element's atoms, and its marks are the means around their 10% and 90% points. Its count includes its share of the bonds, so a formally empty shell has one too.", "Energies are from the Fermi level, and states are counted down to −12 eV, or −17 for Zr 4d. A shell may have gaps between its marks, so its centre is a mean and needn't be a level. Weight in a distant band can pull a mark far out, and the centre too.", "Densities of states are of both spins, and are converged to about 5%, except beside narrow peaks and in dips. Those at the Fermi level are averaged over about 0.1 eV, so beside a steep edge they take in its tail.", "The rest of the states lies in shells that aren't named, such as most elements' outer s, or in no orbital, as between the atoms. Most metals' empty p shells aren't projected on, so their neighbours' counts and shares take in part of that weight.", "These states are calculated without spin–orbit coupling, which would split Pt 5d."], "values": {"filled_shells": {"Zr 4d": {"electrons_per_atom": 3.0, "centre_eV": -2.88, "lower_mark_eV": -5.6, "upper_mark_eV": -0.5}, "Ni 3d": {"electrons_per_atom": 8.8, "centre_eV": -2.16, "lower_mark_eV": -4.0, "upper_mark_eV": -1.3}, "Pt 5d": {"electrons_per_atom": 8.9, "centre_eV": -4.12, "lower_mark_eV": -5.8, "upper_mark_eV": -1.7}}, "states_at_the_fermi_level_per_eV_per_atom": 0.66, "mean_states_per_eV_per_atom_in_ranges_from_the_fermi_level": {"−1.5 to 0 eV": 0.69, "−0.3 to 0 eV": 0.57, "0 to 0.3 eV": 0.68, "0 to 1.5 eV": 0.73}, "shares_at_the_fermi_level_percent": {"Zr 4d": 48, "Pt 5d": 17, "Ni 3d": 16, "the rest": 20}, "states_at_the_fermi_level_per_eV_per_atom_of_its_element": {"Zr 4d": 0.95, "Ni 3d": 0.32, "Pt 5d": 0.33}}, "structure": {"cell": {"a": 4.039, "b": 8.665, "c": 5.369}, "sites": [["Zr", "4c", 0, 0.3084, 0.25], ["Ni", "4c", 0, 0.6099, 0.25], ["Pt", "4a", 0, 0, 0]], "relaxed_in": "r²SCAN", "starting_structure": "a calculated one from the Alexandria database"}, "ground_state": {"method": "r²SCAN", "program": "our DFT code", "energy_above_hull_meV_per_atom": 61, "magnetic_order": "none"}, "notes_on_the_results": {"notes": ["Within 1.5 eV of the Fermi level the density of states, per eV and atom and averaged over about 0.1 eV, is highest (2.41) at the lower end of that range. Within 1.5 eV of the Fermi level it is lowest (0.48) at −0.50 eV."]}, "run_times": {"this_property": ["Our DFT code, r²SCAN single point with density of states (6 atoms, 700 k-points, 3,888-point k-mesh for the density of states): 18 s on 16 vCPUs (AMD EPYC)."]}}